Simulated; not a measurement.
{"formula": "Ca2HgSb", "space_group": "Amm2", "property": "Bader charges", "method": {"name": "r²SCAN+rVV10, with Bader's analysis of the density", "program": "our DFT code", "known_error": "In our tests on over 100 crystals, our DFT code's and VASP's mean charges of an element differed by 0.01 e in the median, and by about 0.3 e at most, in perchlorates, where our DFT code's match a calculation with all the electrons."}, "notes": ["A Bader charge is not an oxidation state: in a salt it's usually smaller, and in an alloy it also counts how the atoms share the space.", "Our own script averages the atoms' charges, and gives any maximum of the density on a bond between two like atoms of a non-metal or metalloid to those atoms.", "Electrons between the atoms, as in an electride, count as an atom's unless the density has a maximum there.", "The values leave out spin–orbit coupling."], "structure": {"cell": {"a": 4.534, "b": 4.434, "c": 11.455}, "sites": [["Ca", "2a", 0, 0, 0], ["Ca", "2b", 0.5, 0, 0.2702], ["Hg", "2a", 0, 0, 0.7302], ["Sb", "2b", 0.5, 0, 0.5508]], "relaxed_in": "r²SCAN+rVV10", "starting_structure": "a calculated one from the Alexandria database"}, "values": {"mean_charges_e": {"Ca": 1.4, "Hg": -1.23, "Sb": -1.57}, "mean_basin_volumes_Å3": {"Ca": 15.4, "Hg": 39.7, "Sb": 44.7}}, "ground_state": {"method": "r²SCAN+rVV10", "program": "our DFT code", "energy_above_hull_meV_per_atom": 36, "magnetic_order": "none"}, "run_times": {"this_property": ["Our DFT code, r²SCAN+rVV10 single point with Bader charges (4 atoms, 1,944 k-points): 21 s on 16 vCPUs (Intel Xeon)."]}}